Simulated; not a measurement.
{"formula": "Zr3Ni6P5", "space_group": "Pmmn", "property": "orbital make-up of the electronic states", "method": {"name": "r²SCAN, with Löwdin's projections of the states", "program": "our DFT code", "known_error": "In our tests on 61 crystals, our DFT code and VASP agreed within 0.05 eV on a centre and 1 point on a share nine times in ten, but another choice of orbitals often changes a share by 10 to 60% of itself, and typically moves a centre by 0.1 eV, or by 0.3 for an early metal's d and 0.7 for a metal's p."}, "notes": ["Our DFT code projects the states on free atoms' orbitals, made orthogonal by Löwdin's method, and our own script averages over energy, so counts and shares are approximate.", "A shell's centre is the mean energy of the middle 80% of its filled states, over all its element's atoms, and its marks are the means around their 10% and 90% points. Its count includes its share of the bonds, so a formally empty shell has one too.", "Energies are from the Fermi level, and states are counted down to −12 eV, or −17 for Zr 4d and P 3p. A shell may have gaps between its marks, so its centre is a mean and needn't be a level. Weight in a distant band can pull a mark far out, and the centre too.", "Densities of states are of both spins, and are converged to about 5%, except beside narrow peaks and in dips. Those at the Fermi level are averaged over about 0.1 eV, so beside a steep edge they take in its tail.", "The rest of the states lies in shells that aren't named, such as most elements' outer s, or in no orbital, as between the atoms. Most metals' empty p shells aren't projected on, so their neighbours' counts and shares take in part of that weight."], "structure": {"origin_choice": 2, "cell": {"a": 3.607, "b": 11.218, "c": 9.11}, "sites": [["Zr", "2a", 0.25, 0.25, 0.2399], ["Zr", "4e", 0.25, 0.5939, 0.255], ["Ni", "2b", 0.25, 0.75, 0.0222], ["Ni", "2b", 0.25, 0.75, 0.5178], ["Ni", "4e", 0.25, 0.0818, 0.4942], ["Ni", "4e", 0.25, 0.564, 0.8939], ["P", "2a", 0.25, 0.25, 0.6349], ["P", "4e", 0.25, 0.1265, 0.973], ["P", "4e", 0.25, 0.5803, 0.6516]], "relaxed_in": "r²SCAN", "starting_structure": "a calculated one from the Alexandria database"}, "values": {"filled_shells": {"Zr 4d": {"electrons_per_atom": 3.2, "centre_eV": -3.17, "lower_mark_eV": -8.4, "upper_mark_eV": -0.5}, "Ni 3d": {"electrons_per_atom": 8.9, "centre_eV": -2.61, "lower_mark_eV": -4.8, "upper_mark_eV": -1.0}, "P 3p": {"electrons_per_atom": 3.8, "centre_eV": -5.14, "lower_mark_eV": -7.2, "upper_mark_eV": -1.7}}, "states_at_the_fermi_level_per_eV_per_atom": 0.44, "mean_states_per_eV_per_atom_in_ranges_from_the_fermi_level": {"−1.5 to 0 eV": 0.67, "−0.3 to 0 eV": 0.48, "0 to 0.3 eV": 0.44, "0 to 1.5 eV": 0.34}, "shares_at_the_fermi_level_percent": {"Ni 3d": 44, "Zr 4d": 32, "P 3p": 16, "the rest": 8}, "states_at_the_fermi_level_per_eV_per_atom_of_its_element": {"Zr 4d": 0.67, "Ni 3d": 0.45, "P 3p": 0.2}}, "ground_state": {"method": "r²SCAN", "program": "our DFT code", "energy_above_hull_meV_per_atom": 46, "magnetic_order": "none"}, "notes_on_the_results": {"notes": ["Within 1.5 eV of the Fermi level the density of states, per eV and atom and averaged over about 0.1 eV, is highest (0.98) at the lower end of that range. Within 1.5 eV of the Fermi level it is lowest (0.25) at +0.95 eV."]}, "run_times": {"this_property": ["Our DFT code, r²SCAN single point with density of states (28 atoms, 160 k-points, 864-point k-mesh for the density of states): 2.8 min on 16 vCPUs (Intel Xeon)."]}}